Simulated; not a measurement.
{"film": "borosilicate glass with four B to 15 Si", "guest": "Bi", "charge": "0", "method": "Plane-wave PAW DFT in our DFT code, at Γ, in fixed periodic cells with one added atom of the guest. Many starts were proposed by a learned potential, and r²SCAN found every structure here, with a cutoff of 330 eV, coarse grids and a held total spin. Energies are single points at those structures, with a free spin and the program's search for lower electronic states, in r²SCAN, r²SCAN+rVV10 and PBEsol at 570 eV, and in HSE06 and DD-PBE0 at 510 eV. (The cutoffs are smooth, and the program's warnings quote their upper ends, 10% higher.) Another method may prefer another site, spin or path than r²SCAN's. DD-PBE0 is PBE0 with 1/ε∞ of exact exchange, here 0.47. A full shell with a wide gap was tested for a magnetic state only in r²SCAN. There is no spin–orbit coupling, and no thermal or zero-point term. A cell's highest filled and lowest empty Kohn–Sham levels are given where they lie at the guest, shifted for its images, which can put them outside the gap.", "cells": "The film is modelled by 5 periodic cells, with no surface, which were chosen from 12 for a low energy and a wide gap. Each was built from chosen groups, with no dangling bond, by Wooten, Winer and Weaire's bond switching on our own rough springs, at a chosen 2.12 g/cm³, so its chemistry is assumed, and a deposited film has more defects. The learned potential PET-MAD-S 1.6 then relaxed each, with or without a brief anneal, and kept whichever of 40 or more local disturbances lowered it, and r²SCAN+rVV10 relaxed it to zero stress. This record uses 2 of them.", "check_against_measurements": "This film and charge haven't been checked. In the method's main check, which it missed, singly charged ions' barriers in SiO₂ and As₂Se₃ were about a quarter too low. Six looser comparisons were from 56% too low to 31% too high, and four disputed or doubtful measurements were missed by factors of 2 to 9.", "known_errors": "Cells' barriers scatter by a median 21% of their mean. A missed chain leaves a barrier too high, and a missed site too low. Searched twice as hard from another seed, 11 barriers under 2.8 eV moved by a mean of 7% (37% at worst). Higher ones are usually too high: 11 moved by a mean of 12% (39% at worst), mostly downwards. The RPA, at r²SCAN's structures, differed from 113 full shells' barriers by a mean of 4%, and VASP's r²SCAN from 14 barriers by 1%. In cells four times as large, 9 barriers at charge +1 moved by a mean of 1.4%, and 3 other saddles weren't found again. Real films have rarer and deeper traps, and other defects, than a few small cells do.", "film_alone": {"atoms_in_a_cell": {"Si": 30, "B": 8, "O": 72}, "density_g_per_cm3": 2.11, "r²SCAN_permittivity_at_Γ_as_a_median_of_three_cells": {"static": 3.62, "optical": 2.11}, "gap_at_Γ_eV": {"r²SCAN": 6.36, "r²SCAN+rVV10": 6.22, "PBEsol": 5.68, "HSE06": 7.48, "DD-PBE0": 10.54}}, "definitions": "A cell's barrier is the highest top on the lowest chain of hops found that takes the guest from its lowest site to a site at least 10 Å away, and counts from the lowest site. The search, in r²SCAN, pulled the guest from the low sites in many directions, ran elastic bands between some of them, converged the saddles that mattered, and relaxed to both sides of each. The other methods were run only at the first site and r²SCAN's one or two highest tops, so they can miss their own highest. It's that atom's own barrier, with no field and no other defect. The charge is the whole cell's, and the barrier has no correction for its images. The film's strain energy is that of its atoms as they stand, with the guest taken away, over the untouched film. Its lasting change compares the last site with the first, each emptied and relaxed. Two of the film's atoms count as bonded up to 0.33 Å over their covalent radii's sum, unless both are Si, Ge, B or P and they share two or more N, O or C neighbours. A bond is listed as broken or made only if their distance also changes by over 0.5 Å, and a metal's contacts with metals, Si or Ge aren't listed.", "this_charge's_mean_energy_over_the_stablest_at_mid-gap_eV": {"r²SCAN": 0.0, "HSE06": 0.0}, "mean_barrier_eV": {"r²SCAN": 2.05, "r²SCAN+rVV10": 1.98, "PBEsol": 1.7, "HSE06": 2.15, "DD-PBE0": 2.1}, "methods_spread_percent_of_r²SCAN's": 22, "methods_agree_on_the_cells'_order": true, "rates": {"about": "log₁₀ of the rate a second of such a move, from each method's mean barrier, with an assumed prefactor of 10¹³ a second, no field, and the film and the charge unchanged. An error of 0.2 eV is 1.5 powers of ten at 400 °C.", "100 °C": {"r²SCAN": -14.7, "r²SCAN+rVV10": -13.7, "PBEsol": -10.0, "HSE06": -16.0, "DD-PBE0": -15.4, "r²SCAN's_slowest_and_fastest_cells": [-21.4, -8.0]}, "400 °C": {"r²SCAN": -2.3, "r²SCAN+rVV10": -1.8, "PBEsol": 0.3, "HSE06": -3.1, "DD-PBE0": -2.7, "r²SCAN's_slowest_and_fastest_cells": [-6.1, 1.3]}}, "by_cell": {"cell 1": {"search": "108 pulls and 3 bands met 6 sites and 3 converged saddles, in 3,978 force calls, until nothing was left to try.", "barrier_eV": {"r²SCAN": 1.56, "r²SCAN+rVV10": 1.51, "PBEsol": 1.3, "HSE06": 1.65, "DD-PBE0": 1.6}, "r²SCAN": {"lowest_site": {"film's_bonds_changed": "none", "neighbours_Å": "none (the nearest is O at 3.60)", "guest's_Bader_charge_e": 0.12, "cell's_moment_μB": 3.0, "guest's_Hirshfeld_moment_μB": 2.53, "highest_filled_level": {"over_the_film's_valence_edge_eV": 3.02, "share_on_the_guest": 0.78}, "lowest_empty_level": {"over_the_film's_valence_edge_eV": 5.35, "share_on_the_guest": 0.73}, "film's_strain_energy_eV": 0.01, "atoms_within_3.6_Å_of_the_guest_xyz": "O -3.14 1.76 -0.10"}, "highest_top": {"distance_from_the_lowest_site_Å": 5.7, "film's_bonds_changed_since_then": "none", "neighbours_Å": "B 2.88", "guest's_Bader_charge_e": 0.18, "cell's_moment_μB": 3.0, "guest's_Hirshfeld_moment_μB": 2.27, "highest_filled_level": {"over_the_film's_valence_edge_eV": 3.44, "share_on_the_guest": 0.62}, "lowest_empty_level": {"over_the_film's_valence_edge_eV": 5.05, "share_on_the_guest": 0.61}, "film's_strain_energy_eV": 0.77, "atoms_within_3.6_Å_of_the_guest_xyz": "B 0.32 -1.89 2.14; O -0.91 0.86 -2.68; O 1.14 -0.94 2.69; O -1.05 -1.85 2.26; O 0.53 2.75 -1.54; O 0.06 -1.73 -2.73; O 2.52 2.28 -0.40; Si -0.85 2.43 -2.26; B 1.41 3.07 -0.57; O 0.38 1.74 2.95; O 0.88 -2.98 1.55; Si -1.02 -0.63 -3.29"}, "hops": [{"top_eV": 1.56, "neighbours_at_the_top_Å": "B 2.88", "next_site_eV": 0.45, "neighbours_there_Å": "none (the nearest is O at 3.25)", "guest_moves_Å": 7.9, "film's_largest_move_Å": 0.5, "lesser_sites_passed": 1}, {"top_eV": 0.93, "neighbours_at_the_top_Å": "none (the nearest is O at 2.85)", "next_site_eV": 0.54, "neighbours_there_Å": "none (the nearest is O at 3.13)", "guest_moves_Å": 5.2, "film's_largest_move_Å": 0.6}], "film's_bonds_changed_at_the_end": "none", "lasting_change_in_the_film_eV": 0.0}}, "cell 2": {"search": "129 pulls and 4 bands met 11 sites and 8 converged saddles, in 5,304 force calls, of which the last 4,123 gained little or nothing.", "barrier_eV": {"r²SCAN": 2.54, "r²SCAN+rVV10": 2.46, "PBEsol": 2.1, "HSE06": 2.66, "DD-PBE0": 2.6}, "r²SCAN": {"lowest_site": {"film's_bonds_changed": "none", "neighbours_Å": "none (the nearest is O at 3.52)", "guest's_Bader_charge_e": 0.1, "cell's_moment_μB": 3.0, "guest's_Hirshfeld_moment_μB": 2.61, "highest_filled_level": {"over_the_film's_valence_edge_eV": 2.84, "share_on_the_guest": 0.82}, "lowest_empty_level": {"over_the_film's_valence_edge_eV": 5.12, "share_on_the_guest": 0.77}, "film's_strain_energy_eV": 0.01, "atoms_within_3.6_Å_of_the_guest_xyz": "O -0.55 -3.48 0.03"}, "highest_top": {"distance_from_the_lowest_site_Å": 8.6, "film's_bonds_changed_since_then": "none", "neighbours_Å": "B 2.85", "guest's_Bader_charge_e": 0.2, "cell's_moment_μB": 3.0, "guest's_Hirshfeld_moment_μB": 2.14, "highest_filled_level": {"over_the_film's_valence_edge_eV": 3.72, "share_on_the_guest": 0.57}, "lowest_empty_level": {"over_the_film's_valence_edge_eV": 5.22, "share_on_the_guest": 0.7}, "film's_strain_energy_eV": 1.19, "atoms_within_3.6_Å_of_the_guest_xyz": "B 0.89 -1.01 -2.51; O 1.77 -1.55 -1.61; O -0.23 1.40 2.56; O -2.55 1.03 1.12; O -2.61 0.40 -1.48; O 1.01 0.26 -2.97; O 2.12 -2.21 1.02; Si -2.84 1.55 -0.39; O 1.95 -0.18 2.71; Si 2.76 -1.98 -0.43; Si -1.84 1.44 2.51; O -1.94 2.88 -0.65; Si 1.30 1.25 3.08"}, "hops": [{"top_eV": 1.02, "neighbours_at_the_top_Å": "none (the nearest is O at 3.00)", "next_site_eV": 0.71, "neighbours_there_Å": "none (the nearest is O at 3.09)", "guest_moves_Å": 4.2, "film's_largest_move_Å": 0.6}, {"top_eV": 1.42, "neighbours_at_the_top_Å": "none (the nearest is O at 2.95)", "next_site_eV": 0.98, "neighbours_there_Å": "none (the nearest is O at 3.09)", "guest_moves_Å": 3.7, "film's_largest_move_Å": 0.4}, {"top_eV": 2.37, "neighbours_at_the_top_Å": "none (the nearest is O at 2.82)", "next_site_eV": 0.4, "neighbours_there_Å": "none (the nearest is O at 3.32)", "guest_moves_Å": 5.4, "film's_largest_move_Å": 0.4}, {"top_eV": 2.54, "neighbours_at_the_top_Å": "B 2.85", "next_site_eV": 2.07, "neighbours_there_Å": "none (the nearest is O at 2.97)", "guest_moves_Å": 4.4, "film's_largest_move_Å": 0.7}, {"top_eV": 2.37, "neighbours_at_the_top_Å": "Si 3.07", "next_site_eV": 1.09, "neighbours_there_Å": "none (the nearest is O at 3.01)", "guest_moves_Å": 5.3, "film's_largest_move_Å": 0.8}], "film's_bonds_changed_at_the_end": "none", "lasting_change_in_the_film_eV": 0.0}}}, "doubts": ["Some of these results are doubtful; see the notes after them."], "notes_on_the_results": {"doubts": ["At the highest top in cell 2, in PBEsol, much of the spin lies in the film, away from the guest."]}, "run_times": ["further relaxations at one charge, in r²SCAN at the searches' cutoff, in our DFT code, 2 runs (111 atoms): 168 to 173 s each on one H100.", "a stretch of the search for hops, in r²SCAN at the searches' cutoff, in our DFT code, 2 runs (111 atoms): 717 to 919 s each on one H100.", "single points in r²SCAN, with the search for lower states, in our DFT code, 5 runs (110 to 111 atoms): 126 to 914 s each on 8 vCPUs (AMD EPYC 9755).", "single points in r²SCAN, then r²SCAN+rVV10, then PBEsol, with the search for lower states, in our DFT code, 5 runs (111 atoms): 279 to 630 s each on 8 vCPUs (AMD EPYC 9755).", "single points in HSE06, then DD-PBE0, with the search for lower states, in our DFT code, 5 runs (111 atoms): 29 to 41 s each on one H100.", "relaxations of the film with the guest taken out, in r²SCAN at the searches' cutoff, in our DFT code, 2 runs (110 atoms): 190 to 384 s each on 4 vCPUs (AMD EPYC 9755)."]}